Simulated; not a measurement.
{"formula": "Sr2AuGa3", "space_group": "P-6m2", "property": "Mössbauer parameters", "of": {"nucleus": "197Au"}, "method": {"name": "r²SCAN", "program": "dft", "known_error": "Those of linear gold(I) were 11 to 38% too small, and those of square-planar gold(III) up to 1.9 mm/s off, most of all where the measured one is near zero. These runs use the DFT code's usual PAW data, as the ground state did."}, "notes": ["The hyperfine field rests on the calculated magnetic order, leaves out its orbital and dipolar parts, which can be as large, and isn't given as a value. It has hardly been tested at this nucleus, and may be several times off.", "Spin–orbit coupling is left out, which can move the gradients at and beside Au. In our tests it moved some heavy elements' by next to nothing, and Bi's in Bi₂Se₃ by over half.", "The gradients are those of the magnetic state, whose order, uneven filling of the orbitals or slight distortion can give a site a gradient or an asymmetry that the structure's symmetry forbids.", "The line was fitted to shifts from −1.47 to +2.45 mm/s, so one outside that range may be further off."], "caution": "The crystal's structure or ground state is in some doubt; see the notes after the results.", "values": {"sites": {"Au": {"isomer_shift_mm_per_s": null, "quadrupole_splitting_mm_per_s": 3.06, "Vzz_1e21_V_per_m2": 28.8, "asymmetry": 0, "Vzz_axis": "along c", "contact_hyperfine_field_T": null}}}, "structure": {"cell": {"a": 4.403, "c": 9.223}, "sites": [["Sr", "2g", 0, 0, 0.2438], ["Au", "1c", "1/3", "2/3", 0], ["Ga", "1d", "1/3", "2/3", 0.5], ["Ga", "1e", "2/3", "1/3", 0], ["Ga", "1f", "2/3", "1/3", 0.5]], "relaxed_in": "r²SCAN", "starting_structure": "a calculated one, made by putting other elements into a structure from the Materials Project or the Crystallography Open Database and relaxing it with the learned potential PET-OMat"}, "ground_state": {"method": "r²SCAN", "program": "dft", "energy_above_hull_meV_per_atom": 31, "magnetic_order": "ferromagnetic", "kind_of_order_is_decided_in_this_method": false}, "notes_on_the_results": {"notes": ["The parameters are for atoms at rest. Velocities are for the γ ray of 77.3 keV. The splitting has the sign of eQVzz, for the ground level's tabulated quadrupole moment Q of +547 mb (Stone, IAEA, INDC(NDS)-0833, 2021).", "At Au the isomer shift comes out as +5.48 mm/s.", "At Au the calculation gives a contact hyperfine field of −8.5 T, counted as positive along the crystal's net spin moment.", "By Löwdin's projections in the DFT code, Au's d orbitals hold 9.59 electrons, and dxy + dx²−y² − (dxz + dyz)/2 − dz² is −0.07, with z along the axis of Vzz. These counts move charge from anions to cations, so they compare only between sites with like neighbours, and to about 0.03 electron. A positive imbalance makes Vzz more positive, but uneven p orbitals, which aren't counted, often outweigh it.", "The isomer shift is against a source in Pt, from the density at the nucleus by a straight line that is fitted to the measured shifts of 12 sites. It misses those by nearly a fifth of their range, so the shift isn't given as a value.", "The remaining notes are on the crystal's structure and ground state.", "Another structure of this formula, one from Alexandria in space group Pmm2, lies 11 meV per atom below the crystal.", "The magnetic order is undecided, since the lowest states are too close to rank with confidence. DFT often gives a metal weak moments that the real one lacks, so this one's may not be real."]}, "run_times": {"this_property": ["r²SCAN single point with electric field gradients (6 atoms, 3,249 k-points, spin-polarised): 7.2 min on 4 vCPUs (Intel Xeon).", "r²SCAN single point with electric field gradients on a coarser k-mesh as a check (6 atoms, 1,575 k-points, spin-polarised): 1.9 min on 4 vCPUs (Intel Xeon).", "r²SCAN single point (6 atoms, 726 k-points, spin-polarised): 3.3 min on 4 vCPUs (Intel Xeon).", "Together these used 49 vCPU-minutes."]}}